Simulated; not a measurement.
{"film": "amorphous LaAlO₃", "gas": "H₂", "bond": "La–O", "reaction": "La–O + H₂ → La–H + H–O", "method": "Plane-wave PAW DFT in VASP 6.6.1, at Γ, in fixed periodic cells with one molecule and no spin. The learned potential PET-MAD, with D3(BJ), proposed paths from each bond's roomiest sides, chose the bonds that DFT repeats, and chose the optimiser's steps. r²SCAN+rVV10 converged every minimum and saddle on its own forces at 400 eV, and relaxed down both sides of each saddle. Vibrations, and the energies that an outcome or a doubt quotes, are also at those settings. The other energies are single points at those structures, at 600 eV and with harder PAW datasets for most non-metals, in r²SCAN+rVV10, r²SCAN, rev-vdW-DF2 and PBE0-D3(BJ), of which the last three may prefer other structures. The top and the products were also tried as a triplet and with opposed spins, in r²SCAN+rVV10.", "cells": "The film is modelled by 6 periodic cells, with no surface, which were chosen from 8 for a low energy and a wide gap. First the learned potential PET-MAD-S 1.6 quenched them from the melt at a median of about 60 K/ps, with springs to keep hot anions from pairing. r²SCAN, in an earlier build of our DFT code, then aged each by keeping whichever of over 100 local disturbances lowered it, and r²SCAN+rVV10 relaxed it to zero stress. This record uses 3 of them, with their atoms relaxed again in VASP.", "atoms_in_a_cell": {"Al": 21, "La": 21, "O": 63}, "check_against_measurements": "These reactions missed our check against the literature, which is thin, and covers only H₂O and H₂ at Si–O, Ge–O, Si–Si and Si–N. With zero-point energies, r²SCAN+rVV10's lowest energies of reaction were 0.5 to 1.6 eV under four measured enthalpies, in silica, a sodium silicate and amorphous silicon, with one sign right. That mean error of 1.1 eV, or 530% of their size, misses both our first mark of 35% and the looser 0.3 eV that replaced it. Looking afterwards, we found each measured value between our lowest and typical ones, so these quickly made cells' most strained bonds are probably weaker than those that such measurements see. Only two of three measured orders were right, as H₂ came out harder to free from silicon than from its nitride. Two barriers met their mark of 25% on average, which says little: H₂'s release from silicon was 36% too high, and SiO₂'s typical barrier for H₂O matched a value that a model only extrapolates from the growth of cracks.", "known_errors": "In 14 such reactions of small molecules, all four functionals put the top too low against CCSD(T), by 0.16 to 0.23 eV on average (12 to 18%). So their agreement doesn't bound the error, and a rate may be 10³ to 10⁴ times too high at 25 °C, though tunnelling would raise the true one. Their energies of reaction were 0.03 to 0.05 eV off (4 to 8%). At 26 bonds in films, none of them a sulphide or selenide, our second DFT code agreed in r²SCAN+rVV10 to about 0.01 eV (1 to 2%). So did a 2×2×2 mesh, but for In₂O₃ and silicon's Si–Si, where it was 0.05 to 0.08 eV higher (3 to 13%). The search can miss the molecule's lowest pose near a bond, which leaves a barrier too low. The rest is by the learned potential. In a cell twice as wide, tops moved by 0.05 eV on average (3%) and products by 0.08 eV (13%), mostly down. The choice of random bonds leaves a typical value unsure by about 0.2 eV (11% of a top, and 27% of an energy of reaction), and a lowest value depends on these cells' few most strained bonds. The search is less sure in a film with a metal. In three of six such cases, twice the effort found a top or products 0.3 to 0.4 eV lower (about half the lowest values' mean size). It moved medians by up to 0.4 eV (45% of their mean size) for H₂O, and by up to 1.9 eV (160%) for HBr in Al₂O₃, so a large molecule's typical values in a dense film mean little.", "definitions": "The molecule H–Y splits across one of the film's bonds M–X, to give M–Y and X–H. Here M is La, X is O, and Y is the molecule's other H. At a metal, Y usually ends among several cations, of which M is only one and needn't be the nearest, so a film's different bonds can give much the same products. Energies over the free gas include the strain of making room in a cell of fixed volume, which a surface would spare, and which can outweigh the bonds' own energies in a dense film or for a large molecule. The molecule reacts alone, inside the film. A second molecule, a surface, a charge or a radical can lower the barrier greatly. Other reactions, as where H goes to an atom that isn't bonded to M, weren't searched, and may be easier or end lower. These products too may lie lower once they have moved further apart. The top is the path's highest saddle, and the barrier counts from the lowest minimum found before it, which is usually the intact molecule near the bond or bound to M. Its way through the film to that minimum isn't included, and may be the slower step. The potential also proposed other forms of the molecule and of the products near the path's two ends, and the ways between those and the path weren't followed. The energy of reaction is that of the products' lowest form found. Where the film relaxed lower once the gas was taken away, energies count from that. Rates are for one bond, by harmonic transition-state theory, with no tunnelling or back reaction. Only the molecule, M, X and X's own H vibrate, none more softly than 60 cm⁻¹. A prefactor goes with the barrier as given, and so holds the zero-point term. The rate at 1 bar is the rate once there times the chance that a molecule is there, in equilibrium with an ideal gas, and free energies have each gas at 1 bar. The film needn't last at these temperatures.", "search": "The cells have 413 such bonds. The potential searched 24 at random, and 24 more whose tops or products were their cell's lowest in a quicker look at the rest. At the random ones it found a saddle at 16, products that didn't last at 7 and no path at 1. Those counts aren't DFT's.", "summary_eV": {"the lowest top over the free gas": {"r²SCAN+rVV10": 0.28, "r²SCAN": 0.4, "rev-vdW-DF2": 0.36, "PBE0-D3(BJ)": 0.22, "note": "M and X stay bonded."}, "the barrier at the bond with the lowest top": {"r²SCAN+rVV10": 0.3, "r²SCAN": 0.3, "rev-vdW-DF2": 0.33, "PBE0-D3(BJ)": 0.29, "note": "M and X stay bonded."}, "the lowest energy of reaction": {"r²SCAN+rVV10": -0.21, "r²SCAN": -0.09, "rev-vdW-DF2": -0.03, "PBE0-D3(BJ)": -0.43, "note": "M and X stay bonded."}, "a typical top over the free gas": {"r²SCAN+rVV10": 1.88, "r²SCAN": 2.02, "rev-vdW-DF2": 1.93, "PBE0-D3(BJ)": 1.79, "note": "It's over 3 bonds. M and X stay bonded at 2 of them. A doubt at one of them: With the gas taken from the path's start, the film relaxes to a form 0.69 eV over its first, so energies over the bare film may be too high by as much, and the barrier off by as much."}, "a typical barrier": {"note": "None is given at a metal, where it would mostly measure dragging a bound molecule from another cation to a crowded bond."}, "a typical energy of reaction": {"r²SCAN+rVV10": 1.48, "r²SCAN": 1.62, "rev-vdW-DF2": 1.53, "PBE0-D3(BJ)": 1.38, "note": "It's over 3 bonds. M and X stay bonded at 2 of them. A doubt at one of them: With the gas taken from the path's start, the film relaxes to a form 0.69 eV over its first, so energies over the bare film may be too high by as much, and the barrier off by as much."}}, "methods_agree_on": {"the sign of the lowest energy of reaction": true, "the sign of a typical energy of reaction": true, "the order of the bonds' tops": true, "the order of their energies of reaction": false}, "bonds": [{"cell": 1, "atoms_M_and_X": [28, 46], "chosen_for": "being typical", "outcome": "The path has one saddle. M and X stay bonded in the products.", "over_the_free_gas_and_the_bare_film_eV": {"before the top": {"r²SCAN+rVV10": 0.12, "r²SCAN": 0.25, "rev-vdW-DF2": 0.18, "PBE0-D3(BJ)": 0.11}, "top": {"r²SCAN+rVV10": 1.85, "r²SCAN": 2.01, "rev-vdW-DF2": 1.87, "PBE0-D3(BJ)": 1.81}, "products": {"r²SCAN+rVV10": 1.42, "r²SCAN": 1.56, "rev-vdW-DF2": 1.44, "PBE0-D3(BJ)": 1.36}}, "barrier_eV": {"r²SCAN+rVV10": 1.73, "r²SCAN": 1.76, "rev-vdW-DF2": 1.69, "PBE0-D3(BJ)": 1.7}, "r²SCAN+rVV10": {"zero-point_energies_to_add_eV": {"before the top": 0.14, "top": 0.14, "products": 0.24}, "top's_imaginary_wavenumber_with_the_rest_of_the_film_held_per_cm": 162, "bare_film": {"M's_neighbours_Å": "O 2.30, O 2.35, O 2.44, O 2.50, O 2.56, O 2.64, O 2.72", "X's_neighbours_Å": "Al 1.72, Al 1.76, La 2.64", "angles_at_X_from_M_degrees": [92, 113], "distances_Å": {"M–X": 2.64}, "Bader_charges": {"M": 2.14, "X": -1.63}, "gap_at_Γ_eV": {"r²SCAN+rVV10": 3.95, "PBE0-D3(BJ)": 5.87}}, "before the top": {"distances_Å": {"M–X": 2.7, "M–Y": 2.62, "Y–H": 0.75, "X–H": 2.56}, "Bader_charges": {"M": 2.13, "X": -1.63, "Y": 0.01, "H": -0.03}, "Y's_neighbours_Å": "H 0.75, La 2.62", "other_bonds_changed": {"parted": {"La–O": 1}}, "gap_at_Γ_eV": {"r²SCAN+rVV10": 3.97, "PBE0-D3(BJ)": 5.91}}, "top": {"distances_Å": {"M–X": 2.96, "M–Y": 2.36, "Y–H": 2.18, "X–H": 0.98}, "Bader_charges": {"M": 2.08, "X": -1.52, "Y": -0.64, "H": 0.63}, "other_bonds_changed": {"made": {"La–O": 1}, "parted": {"La–O": 1}}, "gap_at_Γ_eV": {"r²SCAN+rVV10": 3.18, "PBE0-D3(BJ)": 4.87}}, "products": {"distances_Å": {"M–X": 3.02, "M–Y": 2.41, "Y–H": 3.9, "X–H": 0.98}, "Bader_charges": {"M": 2.11, "X": -1.5, "Y": -0.71, "H": 0.62}, "Y's_neighbours_Å": "Al 1.77, La 2.41, La 2.72", "other_bonds_changed": {"made": {"Al–H(Y)": 1, "La–O": 1}, "parted": {"La–O": 1}}, "gap_at_Γ_eV": {"r²SCAN+rVV10": 3.69, "PBE0-D3(BJ)": 5.46}}, "atoms_about_M_at_the_top_Å": "La(M) 0.00 0.00 0.00; O 1.78 -0.10 -1.42; H(Y) -0.38 2.06 1.08; O 1.82 0.76 1.38; O -1.17 1.57 -1.51; O -1.18 -2.21 0.45; O -2.60 -0.01 0.20; O 1.70 -2.15 0.54; H(H) -1.12 0.66 2.57; O(X) -0.45 0.04 2.93; Al 1.14 1.06 2.98; Al -0.24 3.09 -1.59; O 0.17 -2.72 2.83; Al -1.02 -1.59 3.48; O -2.54 -1.89 2.71; O 0.47 2.58 3.60; O -0.65 4.44 -0.46; La 0.91 4.55 2.03; O -1.48 4.49 2.11; O -2.66 2.38 3.89; Al -1.02 2.56 4.59", "rates": {"25 °C": {"log10_prefactor_per_s": 12.7, "log10_rate_once_there_per_s": -16.5, "log10_rate_at_1_bar_per_s": -25.9, "its_range_over_the_methods": [-28.6, -25.2], "free_energy_of_reaction_eV": 1.96}, "400 °C": {"log10_prefactor_per_s": 12.6, "log10_rate_once_there_per_s": -0.3, "log10_rate_at_1_bar_per_s": -7.7, "its_range_over_the_methods": [-8.9, -7.4], "free_energy_of_reaction_eV": 2.46}, "900 °C": {"log10_prefactor_per_s": 12.5, "log10_rate_once_there_per_s": 5.1, "log10_rate_at_1_bar_per_s": -1.5, "its_range_over_the_methods": [-2.1, -1.3], "free_energy_of_reaction_eV": 3.13}}}}, {"cell": 1, "atoms_M_and_X": [33, 64], "chosen_for": "being typical", "outcome": "The path has one saddle. The barrier counts from another minimum of the molecule's, which lies 0.09 eV under the path's start. The products' lowest form is 0.09 eV under the path's own end. M and X stay bonded in the products.", "over_the_free_gas_and_the_bare_film_eV": {"before the top": {"r²SCAN+rVV10": 0.87, "r²SCAN": 0.99, "rev-vdW-DF2": 0.94, "PBE0-D3(BJ)": 0.85}, "top": {"r²SCAN+rVV10": 1.99, "r²SCAN": 2.1, "rev-vdW-DF2": 2.13, "PBE0-D3(BJ)": 1.8}, "products": {"r²SCAN+rVV10": 1.4, "r²SCAN": 1.52, "rev-vdW-DF2": 1.55, "PBE0-D3(BJ)": 1.25}}, "barrier_eV": {"r²SCAN+rVV10": 1.12, "r²SCAN": 1.1, "rev-vdW-DF2": 1.19, "PBE0-D3(BJ)": 0.95}, "r²SCAN+rVV10": {"zero-point_energies_to_add_eV": {"before the top": 0.2, "top": 0.18, "products": 0.22}, "top's_imaginary_wavenumber_with_the_rest_of_the_film_held_per_cm": 418, "bare_film": {"M's_neighbours_Å": "O 2.38, O 2.46, O 2.48, O 2.56, O 2.63, O 2.68", "X's_neighbours_Å": "Al 1.75, La 2.41, La 2.50, La 2.68", "angles_at_X_from_M_degrees": [92, 100, 141], "distances_Å": {"M–X": 2.68}, "Bader_charges": {"M": 2.19, "X": -1.51}, "gap_at_Γ_eV": {"r²SCAN+rVV10": 3.95, "PBE0-D3(BJ)": 5.87}}, "before the top": {"distances_Å": {"M–X": 2.63, "M–Y": 2.58, "Y–H": 0.75, "X–H": 3.3}, "Bader_charges": {"M": 2.2, "X": -1.51, "Y": 0.02, "H": -0.06}, "Y's_neighbours_Å": "H 0.75, La 2.54, La 2.58, La 2.73", "other_bonds_changed": {"made": {"La–H(Y)": 1}}, "gap_at_Γ_eV": {"r²SCAN+rVV10": 3.91, "PBE0-D3(BJ)": 5.83}}, "top": {"distances_Å": {"M–X": 2.88, "M–Y": 2.34, "Y–H": 1.54, "X–H": 1.0}, "Bader_charges": {"M": 2.14, "X": -1.43, "Y": -0.59, "H": 0.53}, "other_bonds_changed": {"made": {"La–H(Y)": 1, "La–O": 1}, "parted": {"La–O": 1}}, "gap_at_Γ_eV": {"r²SCAN+rVV10": 3.49, "PBE0-D3(BJ)": 5.21}}, "products": {"distances_Å": {"M–X": 2.88, "M–Y": 2.29, "Y–H": 3.26, "X–H": 0.98}, "Bader_charges": {"M": 2.13, "X": -1.46, "Y": -0.6, "H": 0.61}, "Y's_neighbours_Å": "La 2.29, La 2.34, La 2.40", "other_bonds_changed": {"made": {"La–H(Y)": 2, "La–O": 1}, "parted": {"La–O": 1}}, "gap_at_Γ_eV": {"r²SCAN+rVV10": 3.58, "PBE0-D3(BJ)": 5.24}}, "atoms_about_M_at_the_top_Å": "La(M) 0.00 0.00 0.00; O 2.23 -0.19 0.65; H(H) -1.68 -0.32 -1.59; H(Y) -2.05 -1.09 -0.32; O -0.32 -1.75 1.53; O -1.82 1.61 0.37; O 1.40 0.33 -2.34; O 0.91 1.56 2.11; O(X) -1.82 0.47 -2.18; O -0.55 -2.12 -2.04; Al -2.81 1.46 -1.04; La -2.70 -2.52 1.72; La -2.93 -2.03 -2.45; O -4.39 0.65 -0.98; O -4.23 -2.15 -0.26; O -3.18 2.84 -2.11; Al -4.81 -0.57 0.22; La -2.18 1.99 -4.23", "rates": {"25 °C": {"log10_prefactor_per_s": 12.9, "log10_rate_once_there_per_s": -6.0, "log10_rate_at_1_bar_per_s": -29.1, "its_range_over_the_methods": [-31.5, -25.9], "free_energy_of_reaction_eV": 1.94}, "400 °C": {"log10_prefactor_per_s": 12.8, "log10_rate_once_there_per_s": 4.5, "log10_rate_at_1_bar_per_s": -9.3, "its_range_over_the_methods": [-10.4, -7.9], "free_energy_of_reaction_eV": 2.44}, "900 °C": {"log10_prefactor_per_s": 12.7, "log10_rate_once_there_per_s": 7.9, "log10_rate_at_1_bar_per_s": -2.6, "its_range_over_the_methods": [-3.2, -1.8], "free_energy_of_reaction_eV": 3.11}}}}, {"cell": 1, "atoms_M_and_X": [39, 48], "chosen_for": "being typical", "outcome": "The path has one saddle. The molecule rests on another atom than M, and the barrier includes its move from there, where it may split more easily. The products' lowest form is 0.08 eV under the path's own end. M and X are still bonded at the path's end, so any barrier to their parting isn't included.", "over_the_free_gas_and_the_bare_film_eV": {"before the top": {"r²SCAN+rVV10": 1.01, "r²SCAN": 1.16, "rev-vdW-DF2": 0.96, "PBE0-D3(BJ)": 1.06}, "top": {"r²SCAN+rVV10": 1.8, "r²SCAN": 1.96, "rev-vdW-DF2": 1.79, "PBE0-D3(BJ)": 1.75}, "products": {"r²SCAN+rVV10": 1.61, "r²SCAN": 1.77, "rev-vdW-DF2": 1.6, "PBE0-D3(BJ)": 1.55}}, "barrier_eV": {"r²SCAN+rVV10": 0.79, "r²SCAN": 0.8, "rev-vdW-DF2": 0.83, "PBE0-D3(BJ)": 0.69}, "r²SCAN+rVV10": {"zero-point_energies_to_add_eV": {"before the top": 0.18, "top": 0.16, "products": 0.18}, "top's_imaginary_wavenumber_with_the_rest_of_the_film_held_per_cm": 521, "bare_film": {"M's_neighbours_Å": "O 2.43, O 2.47, O 2.50, O 2.53, O 2.57, O 2.63, O 2.69, O 2.77", "X's_neighbours_Å": "Al 1.76, La 2.40, La 2.50, La 2.50", "angles_at_X_from_M_degrees": [92, 98, 104], "distances_Å": {"M–X": 2.5}, "Bader_charges": {"M": 2.16, "X": -1.51}, "gap_at_Γ_eV": {"r²SCAN+rVV10": 3.95, "PBE0-D3(BJ)": 5.87}}, "before the top": {"distances_Å": {"M–X": 2.49, "M–Y": 3.44, "Y–H": 0.75, "X–H": 2.41}, "Bader_charges": {"M": 2.13, "X": -1.52, "Y": -0.02, "H": -0.01}, "Y's_neighbours_Å": "H 0.75, La 2.48, La 2.53, La 2.62", "other_bonds_changed": {"made": {"La–O": 3, "La–H(Y)": 2}, "parted": {"La–O": 2, "La(M)–O": 1}}, "gap_at_Γ_eV": {"r²SCAN+rVV10": 4.03, "PBE0-D3(BJ)": 5.99}}, "top": {"distances_Å": {"M–X": 2.66, "M–Y": 2.62, "Y–H": 1.83, "X–H": 0.98}, "Bader_charges": {"M": 2.13, "X": -1.47, "Y": -0.64, "H": 0.61}, "other_bonds_changed": {"made": {"La–O": 3, "La–H(Y)": 1}, "parted": {"La–O": 2, "La(M)–O": 1}}, "gap_at_Γ_eV": {"r²SCAN+rVV10": 3.8, "PBE0-D3(BJ)": 5.61}}, "products": {"distances_Å": {"M–X": 3.6, "M–Y": 2.54, "Y–H": 3.56, "X–H": 1.01}, "Bader_charges": {"M": 2.11, "X": -1.47, "Y": -0.66, "H": 0.61}, "Y's_neighbours_Å": "La 2.54, La 2.55, La 2.65", "other_bonds_changed": {"made": {"La–O": 3}, "parted": {"La–O": 2, "La(M)–O": 1}}, "gap_at_Γ_eV": {"r²SCAN+rVV10": 4.01, "PBE0-D3(BJ)": 5.87}}, "atoms_about_M_at_the_top_Å": "La(M) 0.00 0.00 0.00; O 0.85 -2.12 -0.17; O -1.76 -0.62 1.63; O 0.58 0.69 -2.34; O -2.04 -0.71 -1.37; O 0.81 -0.74 2.35; H(Y) 2.54 0.02 -0.61; O(X) 1.66 2.02 0.47; O -0.96 2.48 0.66; H(H) 2.53 1.67 0.17; Al 0.52 3.41 0.86; La 2.32 -2.04 -2.08; La 2.41 1.08 2.74; La 2.19 2.54 -2.13; O 3.71 -0.66 1.98; O 3.87 -2.49 -0.31; O 0.88 4.59 -0.38; O 0.89 3.91 2.47; La 4.93 -0.09 -0.07; O 4.45 2.00 -1.15; O 4.71 2.12 2.07", "rates": {"25 °C": {"log10_prefactor_per_s": 13.1, "log10_rate_once_there_per_s": -0.2, "log10_rate_at_1_bar_per_s": -25.4, "its_range_over_the_methods": [-28.2, -24.6], "free_energy_of_reaction_eV": 2.1}, "400 °C": {"log10_prefactor_per_s": 13.0, "log10_rate_once_there_per_s": 7.1, "log10_rate_at_1_bar_per_s": -7.6, "its_range_over_the_methods": [-8.8, -7.2], "free_energy_of_reaction_eV": 2.6}, "900 °C": {"log10_prefactor_per_s": 12.9, "log10_rate_once_there_per_s": 9.5, "log10_rate_at_1_bar_per_s": -1.5, "its_range_over_the_methods": [-2.2, -1.3], "free_energy_of_reaction_eV": 3.26}}}, "doubts": ["Some of these results are doubtful; see the notes after them."], "notes_on_the_results": {"doubts": ["With the gas taken from the path's start, the film relaxes to a form 0.69 eV over its first, so energies over the bare film may be too high by as much, and the barrier off by as much."]}}, {"cell": 2, "atoms_M_and_X": [28, 84], "chosen_for": "a low top", "outcome": "The path has one saddle. With the rest of the film held, the reacting atoms have no unstable vibration at the top, so their softest stands in for it, and any rate is rougher.", "over_the_free_gas_and_the_bare_film_eV": {"before the top": {"r²SCAN+rVV10": 0.28, "r²SCAN": 0.4, "rev-vdW-DF2": 0.37, "PBE0-D3(BJ)": 0.2}, "top": {"r²SCAN+rVV10": 0.38, "r²SCAN": 0.51, "rev-vdW-DF2": 0.47, "PBE0-D3(BJ)": 0.37}, "products": {"r²SCAN+rVV10": 0.02, "r²SCAN": 0.15, "rev-vdW-DF2": 0.16, "PBE0-D3(BJ)": -0.03}}, "barrier_eV": {"r²SCAN+rVV10": 0.1, "r²SCAN": 0.11, "rev-vdW-DF2": 0.1, "PBE0-D3(BJ)": 0.17}, "r²SCAN+rVV10": {"zero-point_energies_to_add_eV": {"before the top": 0.17, "top": 0.14, "products": 0.2}, "bare_film": {"M's_neighbours_Å": "O 2.29, O 2.40, O 2.40, O 2.71, O 2.72, O 2.73, O 2.78", "X's_neighbours_Å": "Al 1.74, La 2.40, La 2.47", "angles_at_X_from_M_degrees": [102, 125], "distances_Å": {"M–X": 2.4}, "Bader_charges": {"M": 2.18, "X": -1.51}, "gap_at_Γ_eV": {"r²SCAN+rVV10": 4.14, "PBE0-D3(BJ)": 6.0}}, "before the top": {"distances_Å": {"M–X": 2.48, "M–Y": 2.76, "Y–H": 0.77, "X–H": 1.84}, "Bader_charges": {"M": 2.19, "X": -1.49, "Y": -0.12, "H": 0.08}, "Y's_neighbours_Å": "H 0.77", "gap_at_Γ_eV": {"r²SCAN+rVV10": 4.18, "PBE0-D3(BJ)": 6.05}}, "top": {"distances_Å": {"M–X": 3.1, "M–Y": 2.54, "Y–H": 0.84, "X–H": 1.49}, "Bader_charges": {"M": 2.18, "X": -1.47, "Y": -0.33, "H": 0.27}, "gap_at_Γ_eV": {"r²SCAN+rVV10": 4.14, "PBE0-D3(BJ)": 5.95}}, "products": {"distances_Å": {"M–X": 3.78, "M–Y": 2.35, "Y–H": 1.35, "X–H": 1.02}, "Bader_charges": {"M": 2.15, "X": -1.46, "Y": -0.59, "H": 0.57}, "Y's_neighbours_Å": "La 2.35, La 2.36", "other_bonds_changed": {"made": {"La–O(X)": 1, "La–H(Y)": 1}}, "gap_at_Γ_eV": {"r²SCAN+rVV10": 4.0, "PBE0-D3(BJ)": 5.68}}, "atoms_about_M_at_the_top_Å": "La(M) 0.00 0.00 0.00; O -0.93 0.29 -2.06; O 1.47 -1.88 -0.18; H(Y) 2.40 0.66 0.48; H(H) 2.38 0.96 -0.31; O -1.31 -2.06 -0.90; O -2.19 1.31 0.69; O 0.30 2.67 0.19; O 0.70 0.99 2.42; O(X) 2.14 1.48 -1.69; Al 1.08 2.59 1.74; La 0.74 3.34 -1.99; La 3.66 -1.60 0.11; Al 2.59 0.56 -3.08; O 3.01 -1.08 -2.55; O 1.35 0.78 -4.33; O 4.37 0.19 1.69; Al 5.24 1.23 0.54; O 2.94 3.50 -3.61", "rates": {"25 °C": {"log10_prefactor_per_s": 13.0, "log10_rate_once_there_per_s": 11.3, "log10_rate_at_1_bar_per_s": -1.5, "its_range_over_the_methods": [-3.5, -1.3], "free_energy_of_reaction_eV": 0.53}, "400 °C": {"log10_prefactor_per_s": 12.8, "log10_rate_once_there_per_s": 12.0, "log10_rate_at_1_bar_per_s": 2.9, "its_range_over_the_methods": [1.9, 2.9], "free_energy_of_reaction_eV": 1.04}, "900 °C": {"log10_prefactor_per_s": 12.6, "log10_rate_once_there_per_s": 12.2, "log10_rate_at_1_bar_per_s": 4.4, "its_range_over_the_methods": [3.8, 4.4], "free_energy_of_reaction_eV": 1.72}}}}, {"cell": 2, "atoms_M_and_X": [33, 65], "chosen_for": "low products", "outcome": "The path has one saddle. M and X stay bonded in the products.", "over_the_free_gas_and_the_bare_film_eV": {"before the top": {"r²SCAN+rVV10": 0.06, "r²SCAN": 0.17, "rev-vdW-DF2": 0.13, "PBE0-D3(BJ)": -0.01}, "top": {"r²SCAN+rVV10": 0.54, "r²SCAN": 0.66, "rev-vdW-DF2": 0.63, "PBE0-D3(BJ)": 0.46}, "products": {"r²SCAN+rVV10": -0.21, "r²SCAN": -0.09, "rev-vdW-DF2": -0.03, "PBE0-D3(BJ)": -0.43}}, "barrier_eV": {"r²SCAN+rVV10": 0.48, "r²SCAN": 0.49, "rev-vdW-DF2": 0.51, "PBE0-D3(BJ)": 0.47}, "r²SCAN+rVV10": {"zero-point_energies_to_add_eV": {"before the top": 0.17, "top": 0.1, "products": 0.19}, "top's_imaginary_wavenumber_with_the_rest_of_the_film_held_per_cm": 670, "bare_film": {"M's_neighbours_Å": "O 2.22, O 2.50, O 2.50, O 2.51, O 2.73, O 2.88", "X's_neighbours_Å": "La 2.22, La 2.40, La 2.49", "angles_at_X_from_M_degrees": [118, 127], "distances_Å": {"M–X": 2.22}, "Bader_charges": {"M": 2.17, "X": -1.34}, "gap_at_Γ_eV": {"r²SCAN+rVV10": 4.14, "PBE0-D3(BJ)": 6.0}}, "before the top": {"distances_Å": {"M–X": 2.22, "M–Y": 2.59, "Y–H": 0.76, "X–H": 2.65}, "Bader_charges": {"M": 2.16, "X": -1.33, "Y": -0.07, "H": 0.05}, "Y's_neighbours_Å": "H 0.76, La 2.59, La 2.65", "gap_at_Γ_eV": {"r²SCAN+rVV10": 4.27, "PBE0-D3(BJ)": 6.12}}, "top": {"distances_Å": {"M–X": 2.34, "M–Y": 2.49, "Y–H": 0.97, "X–H": 1.28}, "Bader_charges": {"M": 2.17, "X": -1.27, "Y": -0.42, "H": 0.3}, "gap_at_Γ_eV": {"r²SCAN+rVV10": 4.25, "PBE0-D3(BJ)": 5.97}}, "products": {"distances_Å": {"M–X": 2.42, "M–Y": 2.38, "Y–H": 2.87, "X–H": 1.0}, "Bader_charges": {"M": 2.18, "X": -1.36, "Y": -0.65, "H": 0.62}, "Y's_neighbours_Å": "La 2.38, La 2.59, La 2.63", "gap_at_Γ_eV": {"r²SCAN+rVV10": 3.75, "PBE0-D3(BJ)": 5.4}}, "atoms_about_M_at_the_top_Å": "La(M) 0.00 0.00 0.00; H(H) -1.74 -1.42 -0.11; O(X) -2.32 -0.28 -0.13; O 1.40 1.78 -0.91; O 0.38 1.85 1.59; O 1.76 -1.22 -1.23; H(Y) -1.16 -2.19 -0.21; O -0.81 0.35 -2.58; O 1.64 -1.48 1.74; O -2.19 -0.30 2.71; La -3.72 1.63 -0.17; O -0.58 -3.28 2.35; La -3.58 -2.52 -1.14; O -3.53 -2.92 1.31; La -0.28 -4.83 0.32; O -2.00 -4.58 -1.20; O -5.08 -0.56 -1.04", "rates": {"25 °C": {"log10_prefactor_per_s": 13.7, "log10_rate_once_there_per_s": 5.6, "log10_rate_at_1_bar_per_s": -3.1, "its_range_over_the_methods": [-5.2, -1.9], "free_energy_of_reaction_eV": 0.29}, "400 °C": {"log10_prefactor_per_s": 13.1, "log10_rate_once_there_per_s": 9.5, "log10_rate_at_1_bar_per_s": 2.3, "its_range_over_the_methods": [1.4, 2.8], "free_energy_of_reaction_eV": 0.79}, "900 °C": {"log10_prefactor_per_s": 12.9, "log10_rate_once_there_per_s": 10.8, "log10_rate_at_1_bar_per_s": 4.2, "its_range_over_the_methods": [3.6, 4.5], "free_energy_of_reaction_eV": 1.46}}}}, {"cell": 3, "atoms_M_and_X": [23, 103], "chosen_for": "a low top", "outcome": "The path has one saddle. M and X stay bonded in the products.", "over_the_free_gas_and_the_bare_film_eV": {"before the top": {"r²SCAN+rVV10": -0.02, "r²SCAN": 0.1, "rev-vdW-DF2": 0.03, "PBE0-D3(BJ)": -0.08}, "top": {"r²SCAN+rVV10": 0.28, "r²SCAN": 0.4, "rev-vdW-DF2": 0.36, "PBE0-D3(BJ)": 0.22}, "products": {"r²SCAN+rVV10": -0.02, "r²SCAN": 0.09, "rev-vdW-DF2": 0.13, "PBE0-D3(BJ)": -0.19}}, "barrier_eV": {"r²SCAN+rVV10": 0.3, "r²SCAN": 0.3, "rev-vdW-DF2": 0.33, "PBE0-D3(BJ)": 0.29}, "r²SCAN+rVV10": {"zero-point_energies_to_add_eV": {"before the top": 0.11, "top": 0.14, "products": 0.23}, "top's_imaginary_wavenumber_with_the_rest_of_the_film_held_per_cm": 437, "bare_film": {"M's_neighbours_Å": "O 2.28, O 2.34, O 2.35, O 2.45, O 2.50, O 2.79", "X's_neighbours_Å": "La 2.26, La 2.37, La 2.51, La 2.79", "angles_at_X_from_M_degrees": [87, 127, 130], "distances_Å": {"M–X": 2.79}, "Bader_charges": {"M": 2.12, "X": -1.36}, "gap_at_Γ_eV": {"r²SCAN+rVV10": 4.15, "PBE0-D3(BJ)": 6.04}}, "before the top": {"distances_Å": {"M–X": 2.83, "M–Y": 3.73, "Y–H": 0.75, "X–H": 2.42}, "Bader_charges": {"M": 2.12, "X": -1.36, "Y": 0.02, "H": -0.05}, "Y's_neighbours_Å": "H 0.75", "gap_at_Γ_eV": {"r²SCAN+rVV10": 4.21, "PBE0-D3(BJ)": 6.1}}, "top": {"distances_Å": {"M–X": 2.97, "M–Y": 2.7, "Y–H": 0.88, "X–H": 1.43}, "Bader_charges": {"M": 2.11, "X": -1.32, "Y": -0.41, "H": 0.29}, "gap_at_Γ_eV": {"r²SCAN+rVV10": 4.27, "PBE0-D3(BJ)": 6.16}}, "products": {"distances_Å": {"M–X": 3.01, "M–Y": 2.57, "Y–H": 1.33, "X–H": 1.01}, "Bader_charges": {"M": 2.11, "X": -1.37, "Y": -0.69, "H": 0.57}, "Y's_neighbours_Å": "Al 1.70, La 2.57", "other_bonds_changed": {"made": {"Al–H(Y)": 1}}, "gap_at_Γ_eV": {"r²SCAN+rVV10": 4.27, "PBE0-D3(BJ)": 6.16}}, "atoms_about_M_at_the_top_Å": "La(M) 0.00 0.00 0.00; O 0.24 0.96 2.06; O -1.00 -1.86 -1.02; O 0.09 -1.84 1.49; O 2.31 -0.24 -0.59; O -1.02 1.59 -1.67; H(H) -2.33 0.93 0.79; H(Y) -2.03 1.70 0.51; O(X) -2.68 -0.40 1.20; Al -2.79 1.56 -1.26; La -2.08 -2.70 1.26; O -3.54 -2.43 -0.62; O -1.05 4.34 0.78; O -4.34 1.89 -0.35; La -3.34 -0.16 3.39; La -4.85 -0.68 -0.05", "rates": {"25 °C": {"log10_prefactor_per_s": 11.8, "log10_rate_once_there_per_s": 6.6, "log10_rate_at_1_bar_per_s": 0.4, "its_range_over_the_methods": [-1.6, 1.5], "free_energy_of_reaction_eV": 0.52}, "400 °C": {"log10_prefactor_per_s": 11.7, "log10_rate_once_there_per_s": 9.4, "log10_rate_at_1_bar_per_s": 3.7, "its_range_over_the_methods": [2.8, 4.2], "free_energy_of_reaction_eV": 1.03}, "900 °C": {"log10_prefactor_per_s": 11.6, "log10_rate_once_there_per_s": 10.3, "log10_rate_at_1_bar_per_s": 4.9, "its_range_over_the_methods": [4.4, 5.1], "free_energy_of_reaction_eV": 1.73}}}}], "run_times": ["r²SCAN+rVV10 relaxation of the film alone, in VASP, 3 runs (105 atoms): 484 to 6,739 s each on 16 vCPUs (AMD EPYC, Intel Xeon).", "a search for the reaction's paths with the learned potential PET-MAD and D3(BJ), 3 runs (107 atoms): 6,233 to 6,633 s each on 8 vCPUs (AMD EPYC).", "r²SCAN+rVV10 search for the saddle and its two sides, in VASP, with the learned potential PET-MAD choosing the steps, 6 runs (107 atoms): 2,858 to 11,618 s each on 16 vCPUs (AMD EPYC, Intel Xeon).", "r²SCAN+rVV10 relaxation of the products, in VASP, with the learned potential PET-MAD choosing the steps, 6 runs (107 atoms): 454 to 922 s each on 16 vCPUs (AMD EPYC).", "single points in r²SCAN+rVV10, then rev-vdW-DF2, then r²SCAN, then PBE0-D3(BJ), in VASP, 22 runs (2 to 107 atoms): 162 to 12,194 s each on 16 vCPUs (AMD EPYC, Intel Xeon).", "r²SCAN+rVV10 vibrations of the reacting atoms, by finite differences, in VASP, 24 runs (105 to 107 atoms): 1,338 to 10,994 s each on 16 vCPUs (AMD EPYC, Intel Xeon).", "r²SCAN+rVV10 single points with no spin, opposed spins and as a triplet, in VASP, 12 runs (107 atoms): 1,138 to 6,225 s each on 16 vCPUs (AMD EPYC, Intel Xeon).", "r²SCAN+rVV10 relaxation of the film once the gas is taken out, in VASP, with the learned potential PET-MAD choosing the steps, 6 runs (105 atoms): 592 to 1,808 s each on 16 vCPUs (AMD EPYC, Intel Xeon).", "r²SCAN+rVV10 relaxation and vibrations of the free gas, in VASP (2 atoms): 198 s on 16 vCPUs (AMD EPYC)."]}